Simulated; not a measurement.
{"formula": "AgScCr2O8", "space_group": "I-4m2", "property": "lattice thermal conductivity", "of": {"temperature_K": 600}, "method": {"name": "the phonons' Boltzmann equation with three-phonon, four-phonon and isotope scattering, and wave-like tunnelling between branches, on forces from r²SCAN", "program": "The DFT code, phono3py 4.13 and FourPhonon 1.3, with our own scripts for the force constants", "known_error": "In our tests near 300 K, some in PBEsol, crystals that were too anharmonic for this method or had imaginary modes came out at 0.3 to 4 times the measured value."}, "notes": ["The crystal is taken as perfectly ordered, and any mixing of its elements on one kind of site, as in a solid solution, would usually lower the conductivity, and greatly if their masses differ widely.", "An element's sites are numbered in the order in which the structure lists them.", "Wavevectors q are in the reciprocal axes of the conventional cell."], "caution": "Some of these results are doubtful; see the notes after them.", "values": {"conductivity_W_per_m_K": null}, "structure": {"cell": {"a": 6.974, "c": 6.085}, "sites": [["Ag", "2a", 0, 0, 0], ["Sc", "2c", 0, 0.5, 0.25], ["Cr", "2b", 0, 0, 0.5], ["Cr", "2d", 0, 0.5, 0.75], ["O", "8i", 0.1965, 0, 0.6505], ["O", "8i", 0.3209, 0, 0.0729]], "relaxed_in": "r²SCAN", "starting_structure": "a calculated one from the Alexandria database"}, "ground_state": {"method": "r²SCAN", "program": "dft", "energy_above_hull_meV_per_atom": 35, "magnetic_order": "none"}, "notes_on_the_results": {"notes": ["The conductivity isn't settled, since at 600 K the calculated widths of its phonons are on average 18.0% of their frequencies, counting none as over 100%, and we trust this perturbation theory only up to 8%. Without four-phonon scattering, whose calculated rates are unsure once they are so high, the mean width would be 10.8%. The fitted force constants give no imaginary phonon.", "The solution itself came to 1.20 W/(m K), as a mean over directions. That and the figures below may be far off, and count as no values. In our tests, crystals that were too anharmonic mostly came out at 0.4 to 0.9 times their measured conductivities, but CuI at 4 times. The force constants were fitted to the forces in 118 randomly displaced supercells, with Born charges found by perturbation theory with r²SCAN.", "By direction, the solution came to 1.18 W/(m K) in the plane of a and b, and 1.25 along c.", "The heat capacity is 3.05 MJ/(m³ K). In displacements as large as classical thermal motion's, the cubic forces are 21% of the harmonic ones. The strongest bonds set that figure, which says little of a loosely held atom. Over all the modes, most of which carry little heat, the phonons' widths are on average 18.0% of their frequencies, and would be 10.8% without four-phonon scattering. Four-phonon collisions make 32% of the scattering of those that carry the heat.", "Half of the heat is carried by phonons below 63 cm⁻¹, and nine tenths below 344, in a spectrum that reaches 986 and whose widest gap runs from 486 to 842. Half is carried by free paths of over 1.8 nm, in modes that hold 1.8% of the heat capacity. Half is carried by phonons that are faster than 2.5 km/s, and half by those that live longer than 0.60 ps. These medians follow whichever modes still carry the heat, so more scattering can raise them.", "By frequency, in steps of 100 cm⁻¹ from zero, the shares of the heat are 67, 17, 4, 6, 1, 0, 0, 0 and 3%, with 3% above 900. By branch, counted from the lowest at each wavevector, the first 6 carry 25, 20, 14, 6, 3 and 3%, and the other 30 together 28%.", "These are the 8 modes with the largest shares of the heat on this mesh of 686 wavevectors, each with its number of equivalent wavevectors, its frequency, speed and lifetime, and their joint share: branch 3 at q = (1/7, 0, 0), ×4, 43 cm⁻¹, 6.2 km/s, 1.3 ps, 2.8%; branch 2 at q = (1/7, 0, 1/7), ×8, 36 cm⁻¹, 3.5 km/s, 1.9 ps, 2.5%; branch 3 at q = (1/7, 0, 1/7), ×8, 63 cm⁻¹, 5.3 km/s, 0.79 ps, 2.4%; branch 3 at q = (1/7, 1/7, 0), ×4, 51 cm⁻¹, 5.0 km/s, 1.8 ps, 2.3%; branch 1 at q = (1/7, 0, 0), ×4, 12 cm⁻¹, 1.7 km/s, 13 ps, 2.2%; branch 1 at q = (2/7, 1/7, 1/7), ×16, 43 cm⁻¹, 2.9 km/s, 1.4 ps, 1.9%; branch 2 at q = (2/7, 1/7, 0), ×8, 46 cm⁻¹, 4.8 km/s, 1.0 ps, 1.9%; branch 3 at q = (0, 0, 1/7), ×2, 54 cm⁻¹, 6.3 km/s, 1.2 ps, 1.8%. The modes nearest Γ also stand for the longer waves that the mesh misses, so their shares, and those of the lowest frequencies, depend on the mesh. The four-phonon rates are sampled at random, so the lifetime and share of a mode that is scattered mostly that way can be far off.", "It would be 27% higher without four-phonon scattering, the same with one isotope of each element, and the same by relaxation times. Tunnelling between modes gives 60% of it, or 0.72 W/(m K), which is left out of the shares of the heat above. Our own correction for the longest sound waves, which phono3py's mesh samples poorly, gives 4% of the conductivity. In grains of 100 nm, whose walls scatter every phonon, it is 1.19 W/(m K), or 99% as much. That includes 0.72 W/(m K) of tunnelling, which was calculated again with the walls' scattering added to the modes' widths. Of the heat in those grains, tunnelling aside, half is carried below 65 cm⁻¹ and nine tenths below 348, and the lowest three branches carry 59%. With tunnelling, the conductivity within such a grain is 1.16 W/(m K) along a, 1.16 along b and 1.24 along c. Tunnelling isn't calculated again for the mean values without four-phonon scattering and with one isotope of each element, but is held at 0.72 W/(m K).", "By the fitted force constants, the lowest optical mode at Γ is 58 cm⁻¹, moving the atoms mostly perpendicular to c, with 100% of its kinetic energy on O (57% on O2 and 43% on O1); and the lowest mode of the waves that double the cell, at the zone-boundary point q = (0, 0, 1), is 46 cm⁻¹, moving the atoms mostly perpendicular to c, with 54% of its kinetic energy on Ag, 21% on O (16% on O2) and 18% on Cr (15% on Cr2). A mode can be low because its atoms are heavy, so these shares needn't show which atom is held most loosely.", "At 600 K its phonons are strongly damped. Heat then also shifts their frequencies, which is left out, and can change the value by a third or more.", "A separate calculation of its harmonic spectrum, by frozen waves, found no imaginary mode at its own wavevectors.", "The remaining notes are on the crystal's structure and ground state.", "At its size, the gap in r²SCAN is typically 20 to 40% too narrow, by our tests, and can be under half the real one."]}, "run_times": {"this_property": ["Drawing of randomly displaced supercells: 2 s on 4 vCPUs (AMD EPYC).", "r²SCAN single point, 88 runs: from 8 s (48 atoms, 12 k-points) to 19 s (60 atoms, 16 k-points) on 16 vCPUs (AMD EPYC), summing to 17 min.", "r²SCAN single point, 34 runs: from 17 s (36 atoms, 12 k-points) to 30 s (48 atoms, 9 k-points) on 4 vCPUs (AMD EPYC), summing to 13 min.", "r²SCAN DFPT permittivity and Born charges with their ground state (12 atoms, 192 k-points, further k-points of its own for the field's response): 18 s on 16 vCPUs (AMD EPYC).", "phono3py and FourPhonon, phonon Boltzmann transport with three-phonon scattering and randomly sampled four-phonon processes, after a fit of force constants to given forces (12 atoms, 686 three-phonon q-points): 3.9 min on 16 vCPUs (AMD EPYC).", "Together these used 6.6 vCPU-hours."]}}